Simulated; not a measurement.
{"formula": "MnNpI6", "space_group": "P-31m", "property": "electric field gradients and quadrupole couplings", "method": {"name": "r²SCAN+U+rVV10 (U = 1.7 eV on Mn)", "program": "dft", "known_error": "In our tests on 74 crystals, none a known magnet or with a U, 83 quadrupole couplings lay typically 10% from the measured ones, but small ones can be far off, and in four salts with nearly degenerate d orbitals Fe's Mössbauer splittings were mostly 1.6 to 3 times too large."}, "notes": ["The gradients are for atoms at rest. Vzz is the tensor's principal value of largest size. A coupling is the size of eQVzz/h, for the isotope's tabulated quadrupole moment Q (Stone, IAEA, INDC(NDS)-0833, 2021).", "Spin–orbit coupling is left out, which can move the gradients at and beside Np and I. In our tests it moved some heavy elements' by next to nothing, and Bi's in Bi₂Se₃ by over half.", "The gradients are those of the magnetic state, whose order, uneven filling of the orbitals or slight distortion can give a site a gradient or an asymmetry that the structure's symmetry forbids. Where it makes a site's atoms differ, the largest is given. An NQR line leaves out the hyperfine field of that order, which would split it.", "The remaining notes are on the crystal's structure and ground state.", "A partly filled 5f shell has several states in r²SCAN, and a calculation can end in one that is up to 0.1 eV per atom above the lowest, with another gap and another ranking of the magnetic orders.", "The ground state's moments on neptunium are the spins alone, without the orbital moments that spin–orbit coupling brings. The real moments on neptunium, and their order, may be quite different, or they may vanish.", "r²SCAN puts the filled 5f levels of neptunium too high and the empty ones too low, so the real gap may be much wider than r²SCAN's, as it was by 1.5 to 2 eV in our tests of three dioxides.", "r²SCAN+U+rVV10 can choose the wrong magnetic order, or give one to a crystal that really has none."], "structure": {"cell": {"a": 7.258, "c": 7.128}, "sites": [["Mn", "1a", 0, 0, 0], ["Np", "1b", 0, 0, 0.5], ["I", "6k", 0.3252, 0, 0.2418]], "relaxed_in": "r²SCAN+U+rVV10 (U = 1.7 eV on Mn)", "starting_structure": "a calculated one from the Alexandria database"}, "values": {"sites": {"Mn": {"Vzz_1e21_V_per_m2": -0.38, "asymmetry": 0.03, "isotope": "55Mn", "quadrupole_coupling_size_MHz": 3.03, "highest_NQR_line_MHz": 0.909}, "Np": {"Vzz_1e21_V_per_m2": null}, "I": {"Vzz_1e21_V_per_m2": -21.8, "asymmetry": 0.62, "Vzz_axis": "at right angles to c", "isotope": "127I", "quadrupole_coupling_size_MHz": 363, "highest_NQR_line_MHz": 102}}}, "ground_state": {"method": "r²SCAN+U+rVV10", "program": "dft", "energy_above_hull_meV_per_atom": 15, "magnetic_order": "antiferromagnetic"}, "notes_on_the_results": {"notes": ["In 10²¹ V/m², Vzz comes out as −8.12 (asymmetry 0.00) at Np. That isn't given as a value, since the f shell may be partly filled, and this calculation can't be relied on for which of its orbitals are filled.", "By Löwdin's projections, I's p orbital along the axis of Vzz holds 1.85 electrons, and the two across it 1.71 each on average. These counts move charge from anions to cations, so they compare only between sites with like neighbours, and to about 0.03 electron. In our tests an imbalance of under 0.2 electron followed the gradient poorly.", "The remaining notes are on the crystal's structure and ground state.", "The crystal's relaxation began in space group C2/m with 8 atoms in the primitive cell, and ended within 0.03 Å of the higher symmetry of space group P-31m."]}, "run_times": {"this_property": ["r²SCAN+U+rVV10 single point with electric field gradients (16 atoms, 60 k-points, spin-polarised): 4.9 min on 16 vCPUs (Intel Xeon).", "r²SCAN+U+rVV10 single point (16 atoms, 60 k-points, spin-polarised): 5.8 min on 16 vCPUs (Intel Xeon).", "Together these used 2.8 vCPU-hours."]}}